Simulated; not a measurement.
{"formula": "PdNb2O6", "space_group": "C2/c", "property": "refractive index and optical absorption", "method": {"name": "r²SCAN by independent particles, moved to HSE06's gap, without excitons, local fields, phonons or spin–orbit coupling", "program": "dft", "known_error": "In our tests on 54 crystals with direct gaps over 1.2 eV, it missed the refractive index measured below the gap by 3% on average, while Abbe numbers were about a quarter too high, and absorption near the edge was often only half the measured."}, "notes": ["If this gap lies between the filled and the empty d levels of Pd, excitations within that shell can absorb light far below it.", "The onsets share the error of HSE06's gap. We have no test on such crystals, and in our tests on nine compounds of Pd, Pt or Ir without moments, none an oxide, fluoride or chloride, HSE06 missed the measured gap by 0.3 eV on average, either way.", "Coordinates of k are in the reciprocal axes of the conventional cell.", "The remaining notes are on the crystal's structure and ground state.", "In our tests on compounds of Rh, Ir, Pd, Pt or Au with oxygen or a halogen, the gap in r²SCAN was typically 30 to 50% narrower than HSE06's, which may itself be too wide."], "structure": {"cell": {"a": 17.604, "b": 4.683, "c": 5.786, "beta": 99.63}, "sites": [["Pd", "4e", 0, -0.0001, 0.25], ["Nb", "8f", 0.1712, 0.2503, 0.1371], ["O", "8f", 0.0797, 0.0278, 0.0387], ["O", "8f", 0.1405, 0.487, 0.3521], ["O", "8f", 0.2243, 0.0362, 0.8543]], "relaxed_in": "r²SCAN", "starting_structure": "a calculated one from the Open Quantum Materials Database"}, "values": {"refractive_index_at_long_wavelengths": 2.33, "electronic_permittivity": 5.42, "refractive_index_at_589_nm": 2.46, "refractive_index_at_589_nm_by_polarisation": {"along b": 2.32, "at 18° from c": 2.37, "at 28° from a": 2.69}, "birefringence_at_long_wavelengths": 0.26, "birefringence_at_589_nm": 0.364, "abbe_number": 9.9, "onset_of_direct_absorption_at_1_per_μm_eV": 2.83, "onset_above_band_gap_eV": 0.21, "onset_of_direct_absorption_at_10_per_μm_eV": 2.97, "direct_absorption_at_589_nm_per_μm": 0, "efficiency_of_an_ideal_solar_cell_0.5_μm_thick_by_direct_absorption_percent": 6.3}, "ground_state": {"method": "r²SCAN", "program": "dft", "energy_above_hull_meV_per_atom": 67, "magnetic_order": "none"}, "notes_on_the_results": {"notes": ["Every transition is moved up by 1.35 eV, which makes the least direct gap 2.79 eV, as in HSE06. The band gap in HSE06 is 2.62 eV, and without phonons nothing is absorbed between the two.", "The transition across r²SCAN's least direct gap, at a point near k = (0.76, 0.13, −0.33), is weak: its Kane energy 2|p|²/m is 0.02 eV, as a mean over polarisations. No transition at that point up to 3.0 eV higher has a mean Kane energy of 1 eV.", "Some polarisation reaches 1 per μm at 2.80 eV, and at 3.03 eV all of them do, a spread of 0.23 eV. The first polarisation lies at 21° from a and the last at 9° from c, 88° apart.", "Up to 10 eV, the mean ε₂, smoothed by 0.1 eV, has peaks of 2.1 at 3.1 eV and 7.6 at 7.2 eV.", "Sunlight (AM1.5G) offers 4.8 mA/cm² above the band gap of 2.62 eV, of which a film 500 nm thick on a mirror, with no reflection at its front, absorbs 3.0 by direct transitions. With only the radiative loss of a perfect absorber with that gap, a film's efficiency would be 6.3%."]}, "run_times": {"this_property": ["HSE06 single point with band energies (18 atoms, 72 k-points, bands at 6 k-points): 44 s on 16 vCPUs (AMD EPYC).", "r²SCAN single point with independent-particle optics (18 atoms, 100 k-points, 162 bands, k·p interpolation between the k-points): 1.7 min on 4 vCPUs (AMD EPYC).", "r²SCAN single point with independent-particle optics (18 atoms, 100 k-points, 1 k-point for the optics, 54 empty bands): 29 s on 4 vCPUs (AMD EPYC).", "Together these used 21 vCPU-minutes."]}}